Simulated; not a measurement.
{"formula": "SrCa(CO3)2", "space_group": "Pmc2_1", "property": "point defect", "of": {"defect": "Cl on O's site", "site": ["O", "2b", 0.5, 0.1504, 0.881]}, "method": {"name": "HSE06 supercell at one k-point, with the atoms held where r²SCAN left them after a search in PBEsol, and corrected for its size", "program": "VASP 6.6.1, with our DFT code for the band gap and the permittivities, and pydefect 0.10.1 for the correction", "known_error": "Twenty donors' levels were 0.13 eV from measured ones on average, but the eight deeper than 0.1 eV were 0.3 off and the worst 1.2."}, "notes": ["The study in r²SCAN has these doubts. A charge more negative than −1 would be unusual for this defect, and isn't counted. Its last electrons may be trapped on the host's atoms beside it. Whether a charge more negative than −1 is stable isn't known, since that turns on an energy that this method can't give. The hybrid ran only on its structures, so a level beside a charge of −2 isn't settled here either.", "The remaining notes are on the crystal's structure and ground state.", "The gap in r²SCAN is typically 20 to 30% too narrow, by our tests."], "caution": "Some of these results are doubtful; see the notes after them.", "values": {"host_band_gap_eV": 6.79, "stable_charges": [1, 0, -1], "further_charges_may_be_stable": true, "transition_levels": [{"charges": "+1/0", "above_valence_band_eV": 3.88, "below_conduction_band_eV": 2.91}, {"charges": "0/-1", "above_valence_band_eV": 3.9, "below_conduction_band_eV": 2.88}]}, "structure": {"cell": {"a": 5.246, "b": 6.393, "c": 7.343}, "sites": [["Sr", "2a", 0, 0.1115, 0], ["Ca", "2b", 0.5, 0.4823, 0.2947], ["C", "2a", 0, 0.4139, 0.5835], ["C", "2b", 0.5, 0.0383, 0.3222], ["O", "2a", 0, 0.2436, 0.6702], ["O", "2b", 0.5, 0.1504, 0.881], ["O", "4c", 0.211, 0.4923, 0.041], ["O", "4c", 0.2884, 0.1372, 0.2967]], "relaxed_in": "r²SCAN", "starting_structure": "a calculated one from the Materials Project"}, "ground_state": {"method": "r²SCAN", "program": "our DFT code", "energy_above_hull_meV_per_atom": 3, "magnetic_order": "none"}, "notes_on_the_results": {"notes": ["Charges from +1 to −3 were calculated, in a supercell of 80 atoms whose images lie 10.5 Å apart. There, at one mean-value k-point, away from Γ, VASP relaxed 20 defect structures with PBEsol, and then, with r²SCAN, the best at each charge that the defect held. A relaxation stops, often at its first step in the second functional, once it is predicted to gain under 4 meV more in the first or 8 meV in the second, and that gain is counted. One that runs out of steps may have up to 50 meV left. The size correction (after Kumagai and Oba) uses a static permittivity of 6.3 to 9.4 by axis. Of three sites it is on the one that is lowest at a charge of +1, by 0.47 and 0.56 eV in PBEsol. Its other charges were started only there, and on another site its levels may differ. Of the four sites that O has, only three were calculated.", "VASP then ran HSE06 on five of the defect's structures and on the perfect cell, with the atoms held. Those are the states that were stable in r²SCAN or might become so, and the hybrid hasn't tested any other charge. The valence-band top is the perfect cell's highest level, moved by r²SCAN's step from its k-point to the true top, and the gap of 6.8 eV is HSE06's by our DFT code.", "As the Fermi level rises through the gap, the defect's charge seems to go from +1 to 0, then −1, then −2, then −3. (+1/0) lies 3.88 eV above the valence-band top and 2.91 eV below the conduction-band bottom. (0/−1) lies 3.90 eV above the valence-band top and 2.88 eV below the conduction-band bottom. (−1/−2) isn't settled, and came out 6.34 eV above the valence-band top and 0.44 eV below the conduction-band bottom. (−2/−3) isn't settled, and came out 6.44 eV above the valence-band top and 0.35 eV below the conduction-band bottom.", "Counting from the valence-band top, the study from r²SCAN's energies, in the same gap, has (+1/0) at 3.70 eV; (0/−1) at 3.77 eV; (−1/−2) at 6.11 eV; (−2/−3) at 6.40 eV. Not all of that study's levels are settled.", "At a charge of +1, it has 1 C at 1.82 Å, where O had 1 C at 1.28 Å. At a charge of 0, with one unpaired electron and 54% of the atoms' spin on one C, it has 2 C at 2.32 to 3.02 Å, 2 Ca at 2.65 to 3.23 Å, 2 Sr at 2.80 Å and 2 O at 2.81 Å, where O had 1 C at 1.28 Å, 1 Ca at 2.43 Å, 2 Sr at 2.78 Å and 2 O at 2.91 Å, and lies 0.5 Å off the site, and one C atom has moved 0.8 Å away from the defect's site. At a charge of −1, it has 2 Ca at 2.63 to 2.86 Å, 2 C at 2.64 to 2.71 Å, 9 O at 2.89 to 3.07 Å and 2 Sr at 3.13 Å, where O had 1 C at 1.28 Å, 4 O at 2.24 to 3.10 Å and 1 Ca at 2.43 Å, and lies 2.0 Å off the site. At a charge of −2, with one unpaired electron and 54% of the atoms' spin on one C, it has 2 Ca at 2.57 to 2.93 Å, 2 C at 2.80 to 2.89 Å, 8 O at 2.85 to 3.06 Å and 2 Sr at 3.17 Å, where O had 1 C at 1.28 Å, 4 O at 2.24 to 3.10 Å and 1 Ca at 2.43 Å, and lies 1.8 Å off the site, and one C atom has moved 1.0 Å away from the defect's site. At a charge of −3, it has 2 Ca at 2.68 to 2.93 Å, 3 C at 2.68 to 3.22 Å, 9 O at 2.86 to 3.03 Å and 2 Sr at 3.13 to 3.21 Å, where O had 1 C at 1.28 Å, 3 O at 2.24 to 3.10 Å and 1 Ca at 2.43 Å, and lies 2.0 Å off the site, and one C atom has moved 0.8 Å off its site.", "At a charge of −3 at least one starting structure didn't settle, or rearranged the whole cell, and is left out.", "At a charge of −1 and −3 it has moved so far that it is really an interstitial beside a vacancy. Only the nearest neighbours are listed, so longer bonds may be left out.", "The charge 0 is stable by only 0.01 eV, which is within this method's error, so it may not be stable at all. HSE06 often makes so wide a gap too narrow, by a few tenths of an eV or, in the widest, by over 2 eV, so levels may lie further from one edge or both than is given, and one just inside the true gap may be missed."]}, "run_times": {"this_property": ["Our DFT code, r²SCAN single point (20 atoms, 54 k-points): 20 s on 4 vCPUs (AMD EPYC).", "Our DFT code, HSE06 single point with band energies (20 atoms, 24 k-points, bands at 2 k-points): 55 s on 16 vCPUs (AMD EPYC).", "Our DFT code, r²SCAN single point with band energies (20 atoms, 72 k-points, bands at 4 k-points): 20 s on 4 vCPUs (AMD EPYC).", "Our DFT code, r²SCAN DFPT Γ-point phonons, permittivity and Born charges with their ground state (20 atoms, 54 k-points, further k-points of its own for the field's response): 51 s on 16 vCPUs (AMD EPYC).", "pydefect, finite-size charge corrections, 25 runs: 2 to 3 s each on 4 vCPUs, summing to 54 s.", "Its runs, timed or not, include those on the perfect crystal, and the semilocal search for the defect's structures."]}}